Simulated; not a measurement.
{"formula": "V4Rh3Ir2", "space_group": "C2/m", "property": "Mössbauer parameters", "of": {"nucleus": "193Ir"}, "method": {"name": "r²SCAN", "program": "dft", "known_error": "These runs use the DFT code's usual PAW data, as the ground state did."}, "notes": ["The hyperfine field rests on the calculated magnetic order, leaves out its orbital and dipolar parts, which can be as large, and isn't given as a value. It has hardly been tested at this nucleus, and may be several times off.", "Spin–orbit coupling is left out, which can move the gradients at and beside Ir. In our tests it moved some heavy elements' by next to nothing, and Bi's in Bi₂Se₃ by over half.", "The gradients are those of the magnetic state, whose order, uneven filling of the orbitals or slight distortion can give a site a gradient or an asymmetry that the structure's symmetry forbids.", "The remaining notes are on the crystal's structure and ground state.", "r²SCAN can give a metal moments that are too large, or that the real one lacks, and can choose the wrong order."], "values": {"sites": {"Ir": {"isomer_shift_mm_per_s": 1.53, "quadrupole_splitting_mm_per_s": 1.37, "Vzz_1e21_V_per_m2": 8.13, "asymmetry": 0.76, "Vzz_axis": "at 47° to its shortest bond (to V)", "contact_hyperfine_field_T": null}}}, "structure": {"cell": {"a": 8.3, "b": 3.829, "c": 8.01, "beta": 105.5}, "sites": [["V", "4i", 0.0105, 0, 0.3345], ["V", "4i", 0.3359, 0, 0.1087], ["Rh", "2a", 0, 0, 0], ["Rh", "4i", 0.3345, 0, 0.4407], ["Ir", "4i", 0.3307, 0, 0.7789]], "relaxed_in": "r²SCAN", "starting_structure": "a calculated one from the Alexandria database"}, "ground_state": {"method": "r²SCAN", "program": "dft", "energy_above_hull_meV_per_atom": 71, "magnetic_order": "antiferromagnetic"}, "notes_on_the_results": {"notes": ["The parameters are for atoms at rest. Velocities are for the γ ray of 73 keV. The splitting has the sign of eQVzz, for the ground level's tabulated quadrupole moment Q of +751 mb (Stone, IAEA, INDC(NDS)-0833, 2021).", "At Ir the calculation gives a contact hyperfine field of size 4.0 T.", "By Löwdin's projections in the DFT code, Ir's d orbitals hold 7.94 electrons, and dxy + dx²−y² − (dxz + dyz)/2 − dz² is 0.00, with z along the axis of Vzz. These counts move charge from anions to cations, so they compare only between sites with like neighbours, and to about 0.03 electron. A positive imbalance makes Vzz more positive, but uneven p orbitals, which aren't counted, often outweigh it.", "The isomer shift is against Ir metal, from the density at the nucleus by a straight line that is fitted to the measured shifts of 7 sites. So few sites make the known error itself unsure, and five of them are complex ions, which we calculated in salts of our own choice."]}, "run_times": {"this_property": ["r²SCAN single point with electric field gradients (18 atoms, 972 k-points, spin-polarised): 2.5 min on 16 vCPUs (Intel Xeon).", "r²SCAN single point with electric field gradients on a coarser k-mesh as a check (18 atoms, 405 k-points, spin-polarised): 89 s on 16 vCPUs (Intel Xeon).", "r²SCAN single point (18 atoms, 392 k-points, spin-polarised): 89 s on 16 vCPUs (AMD EPYC).", "Together these used 88 vCPU-minutes."]}}